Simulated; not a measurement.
{"formula": "Cs2TiF6", "space_group": "Fm-3m", "property": "band gap", "method": {"name": "HSE06, without phonons or spin–orbit coupling, but for the values that name the coupling", "program": "dft", "known_error": "We have no test on such crystals, and in our tests on other compounds of early transition metals HSE06 was usually wider than the measured gap, mostly an edge of absorption, by 0.4 to 1.0 eV."}, "structure": {"cell": {"a": 9.034}, "sites": [["Cs", "8c", 0.25, 0.25, 0.25], ["Ti", "4a", 0, 0, 0], ["F", "24e", 0.2074, 0, 0]], "relaxed_in": "r²SCAN", "starting_structure": "a calculated one from the Materials Cloud three-dimensional crystals database, as copied in the data set Massive Atomic Diversity"}, "values": {"band_gap_eV": 7.35, "gap_type": "direct", "valence_top_at": "X", "conduction_bottom_at": "X", "least_direct_gap_eV": 7.35, "band_gap_with_spin_orbit_eV": 7.33}, "ground_state": {"method": "r²SCAN", "program": "dft", "energy_above_hull_meV_per_atom": 7, "band_gap_eV": 5.68, "magnetic_order": "none"}, "notes_on_the_results": {"notes": ["The valence bands are as high at Γ, to within 0.01 eV.", "The gap with spin–orbit coupling is HSE06's, less the 0.02 eV that the coupling takes from the gap in r²SCAN on this structure.", "The remaining notes are on the crystal's structure and ground state.", "The crystal lies 7 meV per atom above another structure of this formula, a measured one (COD 1567265) in space group P-3m1."]}, "run_times": {"this_property": ["HSE06 single point with band energies (9 atoms, 3×3×3 k-mesh, bands at 3 k-points): 11 s on 16 vCPUs (AMD EPYC).", "r²SCAN+SOC single point with band energies (9 atoms, 4×4×4 k-mesh, with a search for the band edges over many further k-points): 6 s on 16 vCPUs (AMD EPYC).", "Together these used 4.5 vCPU-minutes.", "Of these, the runs added for a study of the band edges with spin–orbit coupling (methods run: r²SCAN+SOC) used 96 vCPU-seconds.", "A calculation may also rest on runs that weren't added for it."]}}